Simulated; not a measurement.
{"formula": "BaLaPt4Ge4", "space_group": "Pm", "property": "orbital make-up of the electronic states", "method": {"name": "r²SCAN, with Löwdin's projections of the states", "program": "our DFT code", "known_error": "In our tests on 61 crystals, our DFT code and VASP agreed within 0.05 eV on a centre and 1 point on a share nine times in ten, but another choice of orbitals often changes a share by 10 to 60% of itself, and typically moves a centre by 0.1 eV, or by 0.3 for an early metal's d and 0.7 for a metal's p."}, "notes": ["Our DFT code projects the states on free atoms' orbitals, made orthogonal by Löwdin's method, and our own script averages over energy, so counts and shares are approximate.", "A shell's centre is the mean energy of the middle 80% of its filled states, over all its element's atoms, and its marks are the means around their 10% and 90% points. Its count includes its share of the bonds, so a formally empty shell has one too.", "Energies are from the Fermi level, and states are counted down to −12 eV, or −17 for Ba 5p, La 5d, Ge 4s and Ge 4p. A shell may have gaps between its marks, so its centre is a mean and needn't be a level. Weight in a distant band can pull a mark far out, and the centre too.", "Densities of states are of both spins, and are converged to about 5%, except beside narrow peaks and in dips. Those at the Fermi level are averaged over about 0.1 eV, so beside a steep edge they take in its tail.", "The rest of the states lies in shells that aren't named, such as most elements' outer s, or in no orbital, as between the atoms. Most metals' empty p shells aren't projected on, so their neighbours' counts and shares take in part of that weight.", "The empty d shell of Ba is projected on for the shares, and not for the counts.", "The d shells of Ba and La are wide enough to take in part of the neighbours' states, so their weight in the filled states and at the Fermi level can be too high.", "The f shell of La is empty in the free atom, so its count is mixed in from other states, and its weight in the filled states and at the Fermi level depends much on the projection.", "These states are calculated without spin–orbit coupling, which would split Ba 5p and Pt 5d."], "structure": {"cell": {"a": 4.513, "b": 4.481, "c": 10.012, "beta": 90.65}, "sites": [["Ba", "1a", 0, 0, 0], ["La", "1b", 0.5025, 0.5, 0.4909], ["Pt", "1a", 0.0086, 0, 0.373], ["Pt", "1a", 0.5396, 0, 0.741], ["Pt", "1b", 0.4971, 0.5, 0.1336], ["Pt", "1b", 0.9627, 0.5, 0.7354], ["Ge", "1a", 0.0323, 0, 0.6223], ["Ge", "1a", 0.5063, 0, 0.2524], ["Ge", "1b", 0.4768, 0.5, 0.8631], ["Ge", "1b", 0.9992, 0.5, 0.2512]], "relaxed_in": "r²SCAN", "starting_structure": "a calculated one, made by putting other elements into a structure from the Materials Project or the Crystallography Open Database and relaxing it with the learned potential PET-OMat"}, "values": {"filled_shells": {"Ba 5p": {"electrons_per_atom": 6.0, "centre_eV": -13.14, "lower_mark_eV": -13.4, "upper_mark_eV": -11.1}, "La 5d": {"electrons_per_atom": 2.1, "centre_eV": -2.94, "lower_mark_eV": -8.3, "upper_mark_eV": -0.4}, "La 4f": {"electrons_per_atom": 0.2, "centre_eV": -2.26, "lower_mark_eV": -5.5, "upper_mark_eV": -0.3}, "Pt 5d": {"electrons_per_atom": 9.0, "centre_eV": -3.69, "lower_mark_eV": -5.5, "upper_mark_eV": -1.9}, "Ge 4s": {"electrons_per_atom": 1.5, "centre_eV": -8.89, "lower_mark_eV": -10.7, "upper_mark_eV": -2.5}, "Ge 4p": {"electrons_per_atom": 2.9, "centre_eV": -3.56, "lower_mark_eV": -6.6, "upper_mark_eV": -0.6}}, "states_at_the_fermi_level_per_eV_per_atom": 0.48, "mean_states_per_eV_per_atom_in_ranges_from_the_fermi_level": {"−1.5 to 0 eV": 0.51, "−0.3 to 0 eV": 0.45, "0 to 0.3 eV": 0.46, "0 to 1.5 eV": 0.4}, "shares_at_the_fermi_level_percent": {"Ge 4p": 38, "Pt 5d": 26, "La 5d": 13, "Ba 5d": 10, "Ge 4s": 4, "La 4f": 2, "the rest": 7}, "states_at_the_fermi_level_per_eV_per_atom_of_its_element": {"Ba 5d": 0.51, "La 5d": 0.61, "La 4f": 0.078, "Pt 5d": 0.32, "Ge 4s": 0.05, "Ge 4p": 0.45}}, "ground_state": {"method": "r²SCAN", "program": "our DFT code", "energy_above_hull_meV_per_atom": 31, "magnetic_order": "none"}, "notes_on_the_results": {"notes": ["Within 1.5 eV of the Fermi level the density of states, per eV and atom and averaged over about 0.1 eV, is highest (0.66) at −0.90 eV. It stays above half of that from −1.98 to +1.28 eV, which reaches beyond those 1.5 eV. Within 1.5 eV of the Fermi level it is lowest (0.26) at the upper end of that range."]}, "run_times": {"this_property": ["Our DFT code, r²SCAN single point with density of states, 2 runs (10 atoms, 256 k-points, 1,575-point k-mesh for the density of states): 77 to 97 s each on 16 vCPUs (AMD EPYC).", "Of these, the runs added for the analysis of the shells (methods run: r²SCAN) used 26 vCPU-minutes.", "Of these, the runs added for the analysis of the Fermi level (methods run: r²SCAN) used 21 vCPU-minutes.", "A calculation may also rest on runs that weren't added for it."]}}